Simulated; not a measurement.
{"formula": "K2TeBr6", "space_group": "P4/mnc", "property": "band gap", "method": {"name": "HSE06, without phonons or spin–orbit coupling, but for the values that name the coupling", "program": "dft", "known_error": "In our tests on 150 semiconductors to which it gave 1 to 4 eV, HSE06 missed the measured gap by 0.3 eV on average, and was up to about 1 eV too narrow in ionic ones."}, "notes": ["The change that spin–orbit coupling makes to the gap is from HSE06 made self-consistent with it.", "In our tests on 16 gaps under 4 eV, HSE06 with the coupling was 0.2 eV narrower than measured on average, and it can be 1 eV narrower in an ionic crystal.", "The remaining notes are on the crystal's structure and ground state.", "A real form can lie above another if it is made at high pressure or temperature. DFT can also misrank two forms, as r²SCAN puts rutile above anatase, and hcp Co above bcc."], "values": {"band_gap_eV": 2.71, "gap_type": "indirect", "valence_top_at": "Γ", "conduction_bottom_at": "R", "least_direct_gap_eV": 2.97, "least_direct_gap_at": "R", "band_gap_with_spin_orbit_eV": 2.53, "least_direct_gap_with_spin_orbit_eV": 2.68}, "measured": ["Measured on K2TeBr6 (P21/c): optical gap 2.17 eV (optical)."], "structure": {"cell": {"a": 7.317, "c": 11.037}, "sites": [["K", "4d", 0, 0.5, 0.25], ["Te", "2a", 0, 0, 0], ["Br", "4e", 0, 0, 0.2464], ["Br", "8h", 0.1979, 0.3129, 0]], "relaxed_in": "r²SCAN+rVV10", "starting_structure": "a calculated one from the Materials Project"}, "ground_state": {"method": "r²SCAN+rVV10", "program": "dft", "energy_above_hull_meV_per_atom": 8, "band_gap_eV": 2.29, "band_gap_with_spin_orbit_eV": 2.12, "magnetic_order": "none"}, "notes_on_the_results": {"notes": ["The remaining notes are on the crystal's structure and ground state.", "The crystal lies 8 meV per atom above another structure of this formula, a measured one (COD 2107057) in space group P2_1/c."]}, "run_times": {"this_property": ["HSE06 single point with band energies, 2 runs (18 atoms): 20 s (8 k-points, bands at 2 k-points) and 44 s (18 k-points, bands at 5 k-points) on 16 vCPUs (AMD EPYC).", "HSE06+SOC single point with band energies (18 atoms, 8 k-points, bands at 2 k-points): 86 s on 32 vCPUs (AMD EPYC).", "Together these used 63 vCPU-minutes."]}}